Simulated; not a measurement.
{"formula": "LaIrGa", "space_group": "P-62m", "property": "electric field gradients and quadrupole couplings", "method": {"name": "r²SCAN", "program": "dft", "known_error": "These runs use's own PAW data, which differ from the ground state's."}, "notes": ["The gradients are for atoms at rest. Vzz is the tensor's principal value of largest size. A coupling is the size of eQVzz/h, for the isotope's tabulated quadrupole moment Q (Stone, IAEA, INDC(NDS)-0833, 2021). A site's number counts its element's sites in the structure's order.", "Spin–orbit coupling is left out, which can move the gradients at and beside Ir. In our tests it moved some heavy elements' by next to nothing, and Bi's in Bi₂Se₃ by over half."], "caution": "Some of these results are doubtful; see the notes after them.", "values": {"sites": {"La": {"Vzz_1e21_V_per_m2": 9.8, "asymmetry": 0.8, "isotope": "139La", "quadrupole_coupling_size_MHz": 48.8, "highest_NQR_line_MHz": 9.75}, "Ir1": {"Vzz_1e21_V_per_m2": -19.3, "asymmetry": 0.0, "Vzz_axis": "along c", "isotope": "191Ir", "quadrupole_coupling_size_MHz": 381, "highest_NQR_line_MHz": 190}, "Ir2": {"Vzz_1e21_V_per_m2": 25.3, "asymmetry": 0.0, "Vzz_axis": "along c", "isotope": "191Ir", "quadrupole_coupling_size_MHz": 500, "highest_NQR_line_MHz": 250}, "Ga": {"Vzz_1e21_V_per_m2": -5.72, "asymmetry": 0.86, "isotope": "69Ga", "quadrupole_coupling_size_MHz": 23.7, "highest_NQR_line_MHz": 13.2}}}, "structure": {"cell": {"a": 7.201, "c": 4.186}, "sites": [["La", "3f", 0.4173, 0, 0], ["Ir", "1a", 0, 0, 0], ["Ir", "2d", "1/3", "2/3", 0.5], ["Ga", "3g", 0.77, 0, 0.5]], "relaxed_in": "r²SCAN", "starting_structure": "a calculated one from the Alexandria database"}, "ground_state": {"method": "r²SCAN", "program": "dft", "energy_above_hull_meV_per_atom": 31, "magnetic_order": "none"}, "notes_on_the_results": {"notes": ["By Löwdin's projections in the DFT code, Ir1's d orbitals hold 8.06 electrons, and dxy + dx²−y² − (dxz + dyz)/2 − dz² is +0.08, with z along the axis of Vzz; Ir2's d orbitals hold 8.14 electrons, and dxy + dx²−y² − (dxz + dyz)/2 − dz² is −0.04, with z along the axis of Vzz. These counts move charge from anions to cations, so they compare only between sites with like neighbours, and to about 0.03 electron. A positive imbalance makes Vzz more positive, but uneven p orbitals, which aren't counted, often outweigh it.", "The gradient at Ir1 and Ir2 is less sure than the known error says.", "At La and Ga, a coarser mesh of k-points may change the gradient by up to a quarter, or by 0.04 × 10²¹ V/m² where it is small.", "Where the asymmetry is near 1, Vzz's sign and axis say little.", "The remaining notes are on the crystal's structure and ground state.", "The crystal lies 31 meV per atom above another structure of this formula, one built by analogy with a form of CeIrGa, in space group Pnma."]}, "run_times": {"this_property": ["r²SCAN single point with electric field gradients (9 atoms, 2,880 k-points): 99 s on 4 vCPUs (Intel Xeon).", "r²SCAN single point with electric field gradients on a coarser k-mesh as a check (9 atoms, 1,215 k-points): 80 s on 4 vCPUs (Intel Xeon).", "r²SCAN single point (9 atoms, 588 k-points): 33 s on 4 vCPUs (AMD EPYC).", "Together these used 14 vCPU-minutes."]}}